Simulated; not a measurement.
{"formula": "CsRb3K2Bi2", "space_group": "P3m1", "property": "refractive index and optical absorption", "method": {"name": "r²SCAN+rVV10 by independent particles, moved to HSE06's gap, without excitons, local fields, phonons or spin–orbit coupling", "program": "dft", "known_error": "In our test on PbTe, whose gap spin–orbit coupling nearly closes, this method falsely made it a solar cell of 28% efficiency."}, "notes": ["If p, d or f levels of Bi form a band edge, spin–orbit coupling mixes them, which can brighten a weak or forbidden transition, though not one that parity forbids, and can shrink the spread between polarisations.", "The remaining notes are on the crystal's structure and ground state.", "Without spin–orbit coupling, the gap in r²SCAN+rVV10 of a compound of Pb, Bi or Po can be far wider than the real one, as it is in PbTe and Bi₂Te₃.", "With spin–orbit coupling a gap in r²SCAN+rVV10 is usually too narrow, so it needn't be nearer the real one than the gap without."], "caution": "Some of these results are doubtful; see the notes after them.", "values": {"refractive_index_at_long_wavelengths": 2.76, "electronic_permittivity": 7.64, "refractive_index_at_589_nm": 2.25, "refractive_index_at_589_nm_by_polarisation": {"across c": 2.19, "along c": 2.38}, "birefringence_at_long_wavelengths": 0.153, "birefringence_at_589_nm": 0.197, "abbe_number": null, "onset_of_direct_absorption_at_1_per_μm_eV": 0.69, "onset_above_band_gap_eV": 0.27, "onset_of_direct_absorption_at_10_per_μm_eV": 1.71, "direct_absorption_at_589_nm_per_μm": 39, "efficiency_of_an_ideal_solar_cell_0.5_μm_thick_by_direct_absorption_percent": 9.5}, "structure": {"cell": {"a": 6.244, "c": 11.581}, "sites": [["Cs", "1a", 0, 0, 0], ["Rb", "1a", 0, 0, 0.3314], ["Rb", "1b", "1/3", "2/3", 0.4973], ["Rb", "1b", "1/3", "2/3", 0.8295], ["K", "1c", "2/3", "1/3", 0.1719], ["K", "1c", "2/3", "1/3", 0.6565], ["Bi", "1a", 0, 0, 0.6601], ["Bi", "1b", "1/3", "2/3", 0.1685]], "relaxed_in": "r²SCAN+rVV10", "starting_structure": "a calculated one from the Open Quantum Materials Database"}, "ground_state": {"method": "r²SCAN+rVV10", "program": "dft", "energy_above_hull_meV_per_atom": 19, "magnetic_order": "none"}, "notes_on_the_results": {"notes": ["Spin–orbit coupling takes much of HSE06's gap, so this spectrum, which lacks it, may be far from the real one.", "Every transition is moved up by 0.13 eV, which makes the least direct gap 0.49 eV, as in HSE06. The band gap in HSE06 is 0.42 eV, and without phonons nothing is absorbed between the two.", "The transition across r²SCAN+rVV10's least direct gap, at Γ, is weak: its Kane energy 2|p|²/m is 0.03 eV, as a mean over polarisations (0.04 across c and 0.00 along c). That is summed over the 2 transitions within about 0.03 eV of the lowest. The first transition at that point whose mean Kane energy is 1 eV or more lies 0.10 eV higher.", "Some polarisation reaches 1 per μm at 0.61 eV, and at 0.73 eV all of them do, a spread of 0.12 eV. By axis, it is first reached at 0.73 eV across c and 0.61 eV along c.", "Up to 7 eV, the mean ε₂, smoothed by 0.1 eV, has peaks of 8.8 at 2.0 eV, 8.4 at 2.8 eV and 2.5 at 6.5 eV.", "Light of 589 nm lies above the direct gap, so the index there is the real part of a complex one, which we haven't tested and which can change fast with the wavelength. The mean index doesn't rise from 656 nm to 486, where it is 3.26 and 2.80, so it has no Abbe number.", "Sunlight (AM1.5G) offers 66.8 mA/cm² above the band gap of 0.42 eV, of which a film 500 nm thick on a mirror, with no reflection at its front, absorbs 60.3 by direct transitions. With only the radiative loss of a perfect absorber with that gap, a film's efficiency would be 9.5%.", "Spin–orbit coupling, which is left out, leaves little or no band gap, and may move the onsets too. A solar cell's efficiency could be far from this one.", "The onsets share the error of HSE06's gap. In our tests on 27 semiconductors to which it gave under 1 eV, HSE06 missed the measured gap by 0.2 eV on average.", "The remaining notes are on the crystal's structure and ground state.", "Spin–orbit coupling takes the ground state's density of states at the Fermi level from 0.00 to 0.24 per eV per atom."]}, "run_times": {"this_property": ["HSE06 single point with band energies, 2 runs (8 atoms, 75 k-points): 67 s (bands at 4 k-points) and 73 s (bands at 5 k-points) on 16 vCPUs (Intel Xeon).", "r²SCAN+rVV10 single point with independent-particle optics (8 atoms, 108 k-points, 106 bands, k·p interpolation between the k-points): 89 s on 4 vCPUs (Intel Xeon).", "r²SCAN+rVV10 single point with independent-particle optics (8 atoms, 108 k-points, 1 k-point for the optics, 13 empty bands): 61 s on 4 vCPUs (Intel Xeon).", "Together these used 47 vCPU-minutes."]}}